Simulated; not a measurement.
{"formula": "Ag3F4", "space_group": "P6_3/m", "property": "magnetic ordering temperature, exchange couplings and magnons", "method": {"name": "r²SCAN linear response, with a classical Monte Carlo", "program": "The DFT code and UppASD 6.0.2"}, "notes": ["These values belong to the calculated collinear order, which may well not be the real one, and another order would have others.", "The spins are turned slightly, with all the electrons free to relax, and the energy is mapped on E = −Σ J e·e over pairs of unit vectors, so a positive J favours parallel spins.", "The Curie–Weiss temperature is much rougher than an ordering temperature, and can have the wrong sign where couplings compete.", "A coupling's neighbours are the number of such pairs that an atom of its first site has, on average.", "An element's sites are numbered as they come in the structure.", "The remaining notes are on the crystal's structure and ground state.", "Without a U, r²SCAN can turn an insulating oxide or halide with moments into a metal.", "r²SCAN can give a metal moments that are too large, or that the real one lacks, and can choose the wrong order."], "caution": "Some of these results are doubtful; see the notes after them.", "values": {"curie_temperature_K": 90, "mean_field_temperature_K": 206, "curie_weiss_temperature_K": 148, "model_keeps_the_order": true, "magnon_bandwidth_meV": 1580, "mean_spins_with_what_they_induce_μB": {"Ag": 0.3, "F1": 0.09}, "chief_couplings": [{"pair": "Ag–F1", "distance_Å": 2.21, "neighbours": 1, "J_meV": 20.7}, {"pair": "Ag–F1", "distance_Å": 3.46, "neighbours": 2, "J_meV": 0.06}, {"pair": "Ag–F1", "distance_Å": 5.11, "neighbours": 2, "J_meV": 0.8}, {"pair": "Ag–F1", "distance_Å": 5.11, "neighbours": 1, "J_meV": 0.1}, {"pair": "Ag–Ag", "distance_Å": 3.24, "neighbours": 2, "J_meV": 0.6}, {"pair": "Ag–Ag", "distance_Å": 3.44, "neighbours": 4, "J_meV": 0.9}, {"pair": "Ag–Ag", "distance_Å": 3.82, "neighbours": 2, "J_meV": 1.6}, {"pair": "Ag–Ag", "distance_Å": 4.61, "neighbours": 2, "J_meV": 12.0}, {"pair": "Ag–Ag", "distance_Å": 5.99, "neighbours": 4, "J_meV": -0.7}, {"pair": "Ag–Ag", "distance_Å": 9.21, "neighbours": 2, "J_meV": -1.8}, {"pair": "Ag–Ag", "distance_Å": 9.21, "neighbours": 2, "J_meV": -0.1}]}, "structure": {"cell": {"a": 7.331, "c": 4.608}, "sites": [["Ag", "6h", 0.0334, 0.3642, 0.25], ["F", "2c", "1/3", "2/3", 0.25], ["F", "6h", 0.3361, 0.2719, 0.25]], "relaxed_in": "r²SCAN", "starting_structure": "a calculated one from the Open Quantum Materials Database"}, "ground_state": {"method": "r²SCAN", "program": "dft", "energy_above_hull_meV_per_atom": 27, "magnetic_order": "ferromagnetic", "kind_of_order_is_decided_in_this_method": false}, "notes_on_the_results": {"notes": ["No d or f shell in it has a moment of over 0.25 μB, so the model takes the atoms with the largest moments for its spins. Such moments needn't act as rigid spins, so its temperatures may be far off.", "An oxide or a halide without a gap is often a false metal, whose couplings can be far from the real crystal's.", "In this calculation it is a metal. Divalent silver is like divalent copper, for which KCuF₃ came out over four times too warm, and it has hardly been tested here.", "All of one atom's couplings add up to: Ag +47.9, F1 +66.3 meV. The model fades them out between 12 and 24 Å, and each sum is of the faded ones, though the chief couplings are given whole.", "In the model this order is stable against every small turn, so no spiral, canting or other order lies lower.", "Moments this small change their size as they turn, which the model leaves out, so the temperatures may be wrong by a factor of two or more.", "The magnons are from linear spin-wave theory without anisotropy, and the stiffness D of ħω = Dq² is 194 meV Å². That is an exchange stiffness A of 0.72 pJ/m. But the long waves depend too much on distant couplings for that to be given as a value. The higher magnons would be broadened by the electrons' spin flips. The model holds these small moments at a fixed size, so its magnons may be far off.", "The response is on a k-mesh of 539 points, with a smearing of 0.1 eV.", "A metal's distant couplings converge slowly. In our test on 142 metals of up to 16 atoms, by the force theorem, a k-mesh 1.5 times as fine, with the couplings faded out by 36 Å, changed the mean-field temperature by a median 1%. It changed those stiffnesses and magnon speeds that we would give as values by a median 3%, and one in ten by over 14%, and it reversed the order's stability against small turns in 9 of the metals.", "The remaining notes are on the crystal's structure and ground state.", "The crystal lies 27 meV per atom above another structure of this formula, one built by analogy with a form of ErAg₅F₈, in space group I-42d.", "The magnetic order is undecided, since the lowest states are too close to rank with confidence."]}, "run_times": {"this_property": ["r²SCAN single point (14 atoms, 96 k-points, spin-polarised, light settings): 9 s on 4 vCPUs (AMD EPYC).", "r²SCAN single point with exchange couplings (14 atoms, 539 k-points, spin-polarised): 3.5 min on 16 vCPUs (Intel Xeon).", "UppASD, classical Heisenberg Monte Carlo temperature scan with the model's ground state and spin waves (8 spins and 8,728 couplings per cell, supercells of some thousands of spins): 6.0 min on 2 vCPUs (AMD EPYC).", "Together these used 68 vCPU-minutes."]}}